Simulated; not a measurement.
{"material": "amorphous P₀.₉Hf₀.₁O₂.₄₅ on Ge", "family": "amorphous insulators on silicon, germanium and other cubic channels", "design": {"channel": "Ge", "host": "P", "guest": "Hf", "share": 0.1, "nitrogen": 0}, "what": "one periodic stack of amorphous P₀.₉Hf₀.₁O₂.₄₅ and Ge(001), with two interfaces", "formula": "Hf4Ge88O114P36", "method": "A stack is periodic, with two abrupt interfaces on Ge(001), and has no native oxide, interlayer, hydrogen or fixed charge. The insulator has just enough extra anions to take the electrons of the faces' cut bonds. The insulator was melted and quenched between the faces by the learned potential PET-MAD, with every mass set to 25 u, under restraints that keep the channel whole, its back bonds free of anions, the anions apart and the film unpolarised. Then r²SCAN relaxed it for up to about eight steps at one k-point, with the channel's inner planes held, and lined up the two sides by the potentials at their atoms. The insulator's edges are medians over 6 cells of the glass alone, which PET-MAD quenched and r²SCAN relaxed. They are from PBE0 with 1/ε∞ of exact exchange, in one snapshot of PET-MAD's zero-point and 300 K vibrations. The channel's edges are HSE06's at r²SCAN's lattice, with the valence edge raised as spin–orbit coupling raises r²SCAN's. The code is our DFT code, but for the channel's lattice and spin–orbit shift and the glass's ε∞, which are VASP's.", "check_against_measurements": {"summary": "This method failed its check, against internal photoemission from one group on 12 channels and photoemission from seven groups on silicon. Between channels, a change in the insulator's conduction edge over the channel's valence edge was 0.68 eV off (root mean square), where 0.5 was allowed and predicting no change gives 0.70. A change of insulator was 0.69 eV off for electrons, against 0.64, and 0.87 for holes, against 0.92. Without silica, both were about twice as far off as predicting no change. Against internal photoemission, the conduction edges of insulators other than silica lay 0.5 eV too low on silicon, on average, and 0.5 eV too high on germanium. Barriers for holes were 0.7 eV too high on average, and Al₂O₃'s and HfO₂'s on silicon 0.9 to 2.3 eV too high. Nine of the alloy channels weren't compared, SiGe among them. The channel's gap, which the barrier for electrons subtracts, is unchecked, as are the density, the permittivity and the bonds.", "properties": {}}, "caveats": ["The potential feels no long-range field, and it sets where the ions near the interface end up, and so the interface's dipole. Melting eight pairs again in r²SCAN moved their mean barriers by up to 0.7 eV, and the standard errors leave that out.", "A stack has a gap if r²SCAN gives it over 0.3 eV at its one k-point. The others are averaged in, and the mean is unsound if they are the majority.", "By our own rule, a cell is partly crystallised if its cations' strongest Bragg peak is over half a perfect crystal's. Glassy ones have 0.15 to 0.4 of it, and some lie between.", "The hybrid's gaps of these glasses can miss those of real films by about 2 eV either way. Silica's is 9.9 eV against a measured 8.9 (Afanas'ev and Stesmans, 2000)."], "this_stack": {"electron_barrier_ev": null, "hole_barrier_ev": null, "r2scan_gap_at_one_k_point_ev": 0.249}, "mean_of_all_stacks": {"electron_barrier_ev": null, "hole_barrier_ev": null, "percent_with_a_gap": 20.0}, "partly_crystallised": false, "strongest_bragg_peak_of_the_cations": 0.227, "mean_atom_of_the_channel_faces": {"bonds_to_insulator_anions": 2.312, "bonds_to_insulator_cations": 0.0, "bonds_along_the_face": 0.125, "share_with_under_four_bonds": 0.0}, "largest_force_left_ev_angstrom": 0.117, "quench_ps": 14.4, "structure_from_learned_potential": {"lattice_angstrom": [[11.361, 0.0, 0.0], [0.0, 11.361, 0.0], [0.0, 0.0, 39.894]], "sites_fractional": [["Ge", 0.0395, 0.0227, 0.3587], ["Ge", 0.2063, 0.2642, 0.3673], ["Ge", 0.9699, 0.509, 0.3512], ["Ge", 0.2625, 0.7745, 0.3553], ["Ge", 0.4682, 0.982, 0.3546], ["Ge", 0.7768, 0.2872, 0.3577], ["Ge", 0.5295, 0.5183, 0.348], ["Ge", 0.6682, 0.7462, 0.3715], ["Ge", 0.1226, 0.3892, 0.3209], ["Ge", 0.3631, 0.1436, 0.3244], ["Ge", 0.1254, 0.8805, 0.3179], ["Ge", 0.3768, 0.6337, 0.3203], ["Ge", 0.6377, 0.3741, 0.316], ["Ge", 0.8788, 0.1242, 0.3272], ["Ge", 0.6182, 0.8719, 0.3219], ["Ge", 0.8492, 0.6553, 0.3217], ["Ge", 0.9994, 0.2496, 0.287], ["Ge", 0.2565, 0.0075, 0.2853], ["Ge", 0.9977, 0.7489, 0.2855], ["Ge", 0.2545, 0.503, 0.2856], ["Ge", 0.4996, 0.2468, 0.2857], ["Ge", 0.7538, 0.0005, 0.2885], ["Ge", 0.5014, 0.7514, 0.284], ["Ge", 0.7594, 0.5091, 0.2837], ["Ge", 0.125, 0.125, 0.2492], ["Ge", 0.375, 0.375, 0.2492], ["Ge", 0.125, 0.625, 0.2492], ["Ge", 0.375, 0.875, 0.2492], ["Ge", 0.625, 0.125, 0.2492], ["Ge", 0.875, 0.375, 0.2492], ["Ge", 0.625, 0.625, 0.2492], ["Ge", 0.875, 0.875, 0.2492], ["Ge", 0.0, 0.0, 0.2136], ["Ge", 0.25, 0.25, 0.2136], ["Ge", 0.0, 0.5, 0.2136], ["Ge", 0.25, 0.75, 0.2136], ["Ge", 0.5, 0.0, 0.2136], ["Ge", 0.75, 0.25, 0.2136], ["Ge", 0.5, 0.5, 0.2136], ["Ge", 0.75, 0.75, 0.2136], ["Ge", 0.125, 0.375, 0.178], ["Ge", 0.375, 0.125, 0.178], ["Ge", 0.125, 0.875, 0.178], ["Ge", 0.375, 0.625, 0.178], ["Ge", 0.625, 0.375, 0.178], ["Ge", 0.875, 0.125, 0.178], ["Ge", 0.625, 0.875, 0.178], ["Ge", 0.875, 0.625, 0.178], ["Ge", 0.0, 0.25, 0.1424], ["Ge", 0.25, 0.0, 0.1424], ["Ge", 0.0, 0.75, 0.1424], ["Ge", 0.25, 0.5, 0.1424], ["Ge", 0.5, 0.25, 0.1424], ["Ge", 0.75, 0.0, 0.1424], ["Ge", 0.5, 0.75, 0.1424], ["Ge", 0.75, 0.5, 0.1424], ["Ge", 0.125, 0.125, 0.1068], ["Ge", 0.375, 0.375, 0.1068], ["Ge", 0.125, 0.625, 0.1068], ["Ge", 0.375, 0.875, 0.1068], ["Ge", 0.625, 0.125, 0.1068], ["Ge", 0.875, 0.375, 0.1068], ["Ge", 0.625, 0.625, 0.1068], ["Ge", 0.875, 0.875, 0.1068], ["Ge", 0.0046, 0.993, 0.0716], ["Ge", 0.2502, 0.2491, 0.0711], ["Ge", 0.0043, 0.4973, 0.0709], ["Ge", 0.2488, 0.7517, 0.0726], ["Ge", 0.5045, 0.0007, 0.072], ["Ge", 0.7496, 0.2469, 0.0709], ["Ge", 0.5076, 0.4964, 0.0708], ["Ge", 0.7521, 0.7485, 0.0699], ["Ge", 0.1294, 0.3745, 0.0355], ["Ge", 0.3872, 0.1307, 0.0377], ["Ge", 0.1554, 0.8965, 0.0363], ["Ge", 0.3741, 0.6256, 0.0388], ["Ge", 0.6553, 0.3976, 0.0343], ["Ge", 0.8562, 0.0933, 0.0384], ["Ge", 0.616, 0.8688, 0.0354], ["Ge", 0.901, 0.6403, 0.0361], ["Ge", 0.9902, 0.2299, 0.012], ["Ge", 0.3295, 0.9914, 0.9929], ["Ge", 0.0648, 0.7422, 0.0015], ["Ge", 0.2604, 0.5023, 0.0006], ["Ge", 0.4933, 0.2883, 0.0069], ["Ge", 0.7379, 0.9553, 0.9882], ["Ge", 0.4364, 0.7937, 0.0047], ["Ge", 0.8008, 0.576, 0.9859], ["P", 0.4478, 0.3187, 0.3979], ["O", 0.5609, 0.7814, 0.4034], ["O", 0.0538, 0.4718, 0.5737], ["O", 0.0968, 0.7942, 0.44], ["O", 0.3014, 0.5051, 0.9553], ["Hf", 0.1351, 0.1417, 0.9341], ["O", 0.3393, 0.4208, 0.8968], ["O", 0.9082, 0.6291, 0.4467], ["Hf", 0.0287, 0.989, 0.8153], ["P", 0.8629, 0.3756, 0.8036], ["O", 0.8203, 0.0025, 0.3864], ["P", 0.2573, 0.4198, 0.9287], ["O", 0.4709, 0.4997, 0.5901], ["P", 0.6417, 0.837, 0.8584], ["O", 0.4853, 0.7372, 0.9636], ["O", 0.5336, 0.0597, 0.7264], ["O", 0.9871, 0.425, 0.4405], ["O", 0.1238, 0.3484, 0.3982], ["P", 0.8078, 0.9072, 0.4117], ["O", 0.7375, 0.2469, 0.5194], ["O", 0.3289, 0.2611, 0.4005], ["O", 0.3129, 0.7198, 0.8448], ["O", 0.1759, 0.1867, 0.6393], ["O", 0.3584, 0.884, 0.3699], ["O", 0.524, 0.3358, 0.4306], ["P", 0.3489, 0.9614, 0.6117], ["P", 0.7404, 0.5382, 0.793], ["O", 0.6246, 0.5328, 0.8167], ["O", 0.6179, 0.9863, 0.6722], ["P", 0.3835, 0.3792, 0.5088], ["O", 0.3829, 0.0959, 0.6025], ["O", 0.3391, 0.2549, 0.493], ["O", 0.8648, 0.3194, 0.998], ["O", 0.7504, 0.4475, 0.9636], ["O", 0.0558, 0.9242, 0.3933], ["O", 0.6543, 0.6522, 0.929], ["O", 0.7351, 0.8506, 0.8297], ["O", 0.1671, 0.3148, 0.4572], ["P", 0.8761, 0.2356, 0.6081], ["O", 0.1321, 0.5862, 0.4397], ["P", 0.7745, 0.1609, 0.8327], ["O", 0.437, 0.9077, 0.7025], ["O", 0.877, 0.1524, 0.6353], ["O", 0.9257, 0.9335, 0.856], ["O", 0.7477, 0.1294, 0.8691], ["O", 0.1315, 0.9751, 0.7737], ["O", 0.2438, 0.1163, 0.8933], ["P", 0.554, 0.1029, 0.9527], ["P", 0.8413, 0.3454, 0.96], ["P", 0.7431, 0.3082, 0.5509], ["O", 0.4688, 0.453, 0.4922], ["O", 0.8512, 0.5092, 0.8174], ["O", 0.0238, 0.0022, 0.9274], ["P", 0.8759, 0.8282, 0.8369], ["O", 0.6539, 0.8581, 0.7241], ["P", 0.2463, 0.9082, 0.7664], ["O", 0.6408, 0.1448, 0.4427], ["P", 0.6257, 0.2381, 0.4187], ["P", 0.2003, 0.292, 0.4951], ["O", 0.8746, 0.6442, 0.9534], ["O", 0.313, 0.8893, 0.8016], ["P", 0.3964, 0.0326, 0.7184], ["O", 0.8087, 0.2532, 0.9366], ["O", 0.2095, 0.7036, 0.392], ["O", 0.6781, 0.8454, 0.9584], ["O", 0.6804, 0.0811, 0.9671], ["P", 0.0109, 0.4132, 0.9127], ["O", 0.7612, 0.2307, 0.5846], ["O", 0.3348, 0.0119, 0.7525], ["O", 0.1657, 0.086, 0.836], ["O", 0.1289, 0.8486, 0.8327], ["O", 0.0507, 0.1839, 0.975], ["P", 0.5579, 0.9036, 0.4224], ["O", 0.9864, 0.2061, 0.4296], ["O", 0.9724, 0.3357, 0.7893], ["P", 0.9973, 0.5596, 0.43], ["P", 0.4823, 0.4128, 0.8934], ["O", 0.0614, 0.819, 0.9615], ["O", 0.6951, 0.9164, 0.4341], ["O", 0.5384, 0.4362, 0.9254], ["O", 0.0346, 0.2883, 0.9025], ["O", 0.5484, 0.117, 0.5578], ["O", 0.8947, 0.3819, 0.3646], ["O", 0.8909, 0.3766, 0.6147], ["P", 0.5024, 0.3894, 0.5751], ["O", 0.2396, 0.2973, 0.9412], ["O", 0.6487, 0.1555, 0.8179], ["O", 0.1381, 0.4761, 0.9157], ["O", 0.5887, 0.0987, 0.6215], ["O", 0.438, 0.434, 0.3787], ["O", 0.56, 0.9405, 0.8576], ["O", 0.6331, 0.3875, 0.5604], ["O", 0.9269, 0.8414, 0.8018], ["P", 0.6037, 0.5856, 0.8527], ["P", 0.1707, 0.0785, 0.6589], ["O", 0.7506, 0.4055, 0.7788], ["O", 0.5529, 0.1008, 0.9147], ["O", 0.37, 0.3788, 0.0058], ["O", 0.6902, 0.8944, 0.6177], ["O", 0.9789, 0.2471, 0.58], ["P", 0.5764, 0.9392, 0.7073], ["O", 0.7103, 0.5655, 0.8732], ["O", 0.3884, 0.1201, 0.8463], ["O", 0.1541, 0.12, 0.3708], ["O", 0.6421, 0.5928, 0.3706], ["O", 0.7313, 0.2991, 0.4022], ["O", 0.8854, 0.9378, 0.9732], ["O", 0.8497, 0.4022, 0.5536], ["O", 0.8855, 0.7139, 0.856], ["O", 0.3095, 0.718, 0.4502], ["O", 0.2416, 0.0397, 0.9606], ["O", 0.5493, 0.9977, 0.3929], ["P", 0.5073, 0.1431, 0.5913], ["O", 0.5396, 0.2251, 0.3838], ["O", 0.7425, 0.6398, 0.7715], ["O", 0.2465, 0.4188, 0.5099], ["O", 0.8084, 0.3006, 0.833], ["O", 0.4185, 0.3417, 0.5459], ["O", 0.966, 0.4095, 0.9509], ["P", 0.9596, 0.3895, 0.5787], ["O", 0.2617, 0.9758, 0.6415], ["P", 0.2016, 0.7056, 0.4315], ["O", 0.7033, 0.8116, 0.8903], ["O", 0.9064, 0.8225, 0.9172], ["O", 0.9328, 0.5012, 0.8954], ["O", 0.2445, 0.8064, 0.7446], ["P", 0.0493, 0.9223, 0.4326], ["O", 0.8003, 0.7823, 0.3945], ["O", 0.9093, 0.9027, 0.4384], ["O", 0.5148, 0.2259, 0.9648], ["P", 0.2718, 0.0689, 0.8589], ["P", 0.2607, 0.8319, 0.8357], ["Hf", 0.824, 0.6667, 0.9047], ["O", 0.5142, 0.304, 0.8733], ["O", 0.5691, 0.7183, 0.8478], ["O", 0.3143, 0.8884, 0.584], ["P", 0.0593, 0.3104, 0.4309], ["O", 0.3369, 0.1159, 0.6962], ["O", 0.4685, 0.9177, 0.6303], ["O", 0.1165, 0.2269, 0.5149], ["O", 0.498, 0.2794, 0.6], ["Hf", 0.5589, 0.1274, 0.8638], ["O", 0.0031, 0.5702, 0.3911], ["O", 0.1034, 0.0121, 0.453], ["P", 0.967, 0.8952, 0.9433], ["O", 0.4933, 0.522, 0.8662], ["O", 0.8751, 0.1036, 0.8141], ["O", 0.4763, 0.0061, 0.9679], ["O", 0.6622, 0.6562, 0.9914], ["O", 0.4765, 0.9157, 0.4498], ["P", 0.6197, 0.723, 0.9589], ["O", 0.2978, 0.9323, 0.8629], ["O", 0.147, 0.6184, 0.9911], ["P", 0.5994, 0.9643, 0.633]]}, "structure_after_r2scan": {"lattice_angstrom": [[11.361, 0.0, 0.0], [0.0, 11.361, 0.0], [0.0, 0.0, 39.894]], "sites_fractional": [["Ge", 0.0226, 0.0124, 0.3635], ["Ge", 0.2055, 0.2564, 0.366], ["Ge", 0.9723, 0.5044, 0.3517], ["Ge", 0.258, 0.7713, 0.3534], ["Ge", 0.4673, 0.971, 0.3551], ["Ge", 0.7716, 0.2819, 0.3539], ["Ge", 0.5228, 0.5134, 0.3476], ["Ge", 0.6826, 0.7336, 0.3675], ["Ge", 0.1275, 0.3881, 0.3203], ["Ge", 0.3629, 0.1328, 0.324], ["Ge", 0.1142, 0.88, 0.3203], ["Ge", 0.3752, 0.6328, 0.3201], ["Ge", 0.6286, 0.3709, 0.3154], ["Ge", 0.8831, 0.1231, 0.3255], ["Ge", 0.6221, 0.8705, 0.3204], ["Ge", 0.8549, 0.6459, 0.32], ["Ge", 0.0006, 0.251, 0.2869], ["Ge", 0.2489, 0.0018, 0.2862], ["Ge", 0.9965, 0.7495, 0.2848], ["Ge", 0.255, 0.504, 0.2847], ["Ge", 0.4944, 0.2425, 0.2852], ["Ge", 0.7551, 0.0024, 0.2874], ["Ge", 0.5009, 0.7504, 0.2839], ["Ge", 0.7544, 0.5047, 0.2839], ["Ge", 0.125, 0.125, 0.2492], ["Ge", 0.375, 0.375, 0.2492], ["Ge", 0.125, 0.625, 0.2492], ["Ge", 0.375, 0.875, 0.2492], ["Ge", 0.625, 0.125, 0.2492], ["Ge", 0.875, 0.375, 0.2492], ["Ge", 0.625, 0.625, 0.2492], ["Ge", 0.875, 0.875, 0.2492], ["Ge", 0.0, 0.0, 0.2136], ["Ge", 0.25, 0.25, 0.2136], ["Ge", 0.0, 0.5, 0.2136], ["Ge", 0.25, 0.75, 0.2136], ["Ge", 0.5, 0.0, 0.2136], ["Ge", 0.75, 0.25, 0.2136], ["Ge", 0.5, 0.5, 0.2136], ["Ge", 0.75, 0.75, 0.2136], ["Ge", 0.125, 0.375, 0.178], ["Ge", 0.375, 0.125, 0.178], ["Ge", 0.125, 0.875, 0.178], ["Ge", 0.375, 0.625, 0.178], ["Ge", 0.625, 0.375, 0.178], ["Ge", 0.875, 0.125, 0.178], ["Ge", 0.625, 0.875, 0.178], ["Ge", 0.875, 0.625, 0.178], ["Ge", 0.0, 0.25, 0.1424], ["Ge", 0.25, 0.0, 0.1424], ["Ge", 0.0, 0.75, 0.1424], ["Ge", 0.25, 0.5, 0.1424], ["Ge", 0.5, 0.25, 0.1424], ["Ge", 0.75, 0.0, 0.1424], ["Ge", 0.5, 0.75, 0.1424], ["Ge", 0.75, 0.5, 0.1424], ["Ge", 0.125, 0.125, 0.1068], ["Ge", 0.375, 0.375, 0.1068], ["Ge", 0.125, 0.625, 0.1068], ["Ge", 0.375, 0.875, 0.1068], ["Ge", 0.625, 0.125, 0.1068], ["Ge", 0.875, 0.375, 0.1068], ["Ge", 0.625, 0.625, 0.1068], ["Ge", 0.875, 0.875, 0.1068], ["Ge", 0.0019, 0.9945, 0.0713], ["Ge", 0.2464, 0.2535, 0.0708], ["Ge", 0.0005, 0.501, 0.0702], ["Ge", 0.2473, 0.7532, 0.0723], ["Ge", 0.5035, 0.0028, 0.0717], ["Ge", 0.758, 0.2381, 0.0715], ["Ge", 0.5031, 0.5025, 0.07], ["Ge", 0.7483, 0.7522, 0.0698], ["Ge", 0.1222, 0.3748, 0.0342], ["Ge", 0.3786, 0.1282, 0.0376], ["Ge", 0.1529, 0.8998, 0.0358], ["Ge", 0.3686, 0.6282, 0.0367], ["Ge", 0.6279, 0.3625, 0.0375], ["Ge", 0.8544, 0.0876, 0.0359], ["Ge", 0.6101, 0.8688, 0.0342], ["Ge", 0.8944, 0.6459, 0.0351], ["Ge", 0.9803, 0.233, 0.0113], ["Ge", 0.3174, 0.9893, 0.993], ["Ge", 0.056, 0.7489, 0.002], ["Ge", 0.2473, 0.5078, 0.0001], ["Ge", 0.4736, 0.2819, 0.0026], ["Ge", 0.7247, 0.9559, 0.9865], ["Ge", 0.4313, 0.7968, 0.0037], ["Ge", 0.7956, 0.5887, 0.9842], ["P", 0.4435, 0.3154, 0.3976], ["O", 0.5816, 0.7771, 0.4006], ["O", 0.9807, 0.4648, 0.5694], ["O", 0.1353, 0.7833, 0.4425], ["O", 0.2806, 0.5098, 0.9543], ["Hf", 0.1197, 0.1424, 0.934], ["O", 0.3175, 0.4236, 0.8965], ["O", 0.9149, 0.6145, 0.4526], ["Hf", 0.0015, 0.0037, 0.8166], ["P", 0.8018, 0.3939, 0.7895], ["O", 0.87, 0.9691, 0.3836], ["P", 0.2357, 0.4229, 0.9284], ["O", 0.444, 0.4729, 0.5939], ["P", 0.6223, 0.8406, 0.8563], ["O", 0.4751, 0.7385, 0.9623], ["O", 0.4703, 0.096, 0.7172], ["O", 0.9788, 0.4069, 0.4395], ["O", 0.1153, 0.338, 0.3964], ["P", 0.8356, 0.8791, 0.4102], ["O", 0.6803, 0.2336, 0.5087], ["O", 0.325, 0.2579, 0.4012], ["O", 0.2752, 0.7229, 0.8438], ["O", 0.1104, 0.1601, 0.6327], ["O", 0.3599, 0.8722, 0.3706], ["O", 0.5256, 0.3323, 0.4291], ["P", 0.3002, 0.9363, 0.6079], ["P", 0.6738, 0.5552, 0.7837], ["O", 0.5781, 0.5493, 0.8138], ["O", 0.5708, 0.0004, 0.6676], ["P", 0.3276, 0.3383, 0.51], ["O", 0.3304, 0.0711, 0.597], ["O", 0.2663, 0.2102, 0.5029], ["O", 0.8537, 0.3277, 0.0002], ["O", 0.7312, 0.4549, 0.9685], ["O", 0.0937, 0.9283, 0.3981], ["O", 0.6425, 0.6565, 0.9269], ["O", 0.71, 0.8359, 0.8258], ["O", 0.139, 0.2675, 0.4545], ["P", 0.8132, 0.2145, 0.599], ["O", 0.1297, 0.5671, 0.4355], ["P", 0.7526, 0.186, 0.8298], ["O", 0.4226, 0.9063, 0.7071], ["O", 0.8151, 0.1275, 0.6252], ["O", 0.8849, 0.9416, 0.8535], ["O", 0.7289, 0.1749, 0.8672], ["O", 0.0973, 0.9872, 0.7743], ["O", 0.2288, 0.1157, 0.8931], ["P", 0.5384, 0.1015, 0.9503], ["P", 0.8209, 0.3519, 0.9627], ["P", 0.6832, 0.2876, 0.5413], ["O", 0.4234, 0.3783, 0.4892], ["O", 0.7998, 0.5306, 0.8016], ["O", 0.0159, 0.9989, 0.9258], ["P", 0.852, 0.831, 0.8337], ["O", 0.6452, 0.9449, 0.7262], ["P", 0.2067, 0.9163, 0.7644], ["O", 0.6487, 0.14, 0.4379], ["P", 0.6259, 0.237, 0.4158], ["P", 0.1402, 0.2693, 0.4946], ["O", 0.8638, 0.6434, 0.9492], ["O", 0.2741, 0.8817, 0.7983], ["P", 0.3468, 0.0245, 0.715], ["O", 0.7796, 0.2604, 0.9403], ["O", 0.1826, 0.6932, 0.3865], ["O", 0.6627, 0.8534, 0.9551], ["O", 0.66, 0.0845, 0.9678], ["P", 0.9879, 0.4127, 0.9123], ["O", 0.7035, 0.2035, 0.5734], ["O", 0.3014, 0.0172, 0.752], ["O", 0.1473, 0.0961, 0.8356], ["O", 0.0986, 0.8644, 0.8355], ["O", 0.0248, 0.1896, 0.9721], ["P", 0.5798, 0.8964, 0.4202], ["O", 0.9644, 0.1922, 0.4188], ["O", 0.8994, 0.3484, 0.7704], ["P", 0.9907, 0.5442, 0.4315], ["P", 0.4608, 0.419, 0.8931], ["O", 0.0469, 0.8173, 0.9608], ["O", 0.7215, 0.9167, 0.4282], ["O", 0.518, 0.4434, 0.9248], ["O", 0.0124, 0.2876, 0.9027], ["O", 0.4799, 0.1052, 0.5486], ["O", 0.892, 0.3749, 0.3571], ["O", 0.815, 0.3551, 0.6069], ["P", 0.455, 0.3668, 0.5746], ["O", 0.2204, 0.3007, 0.9415], ["O", 0.6309, 0.1527, 0.8154], ["O", 0.1154, 0.476, 0.9152], ["O", 0.544, 0.0596, 0.6096], ["O", 0.4308, 0.4301, 0.3782], ["O", 0.5502, 0.9508, 0.8554], ["O", 0.5688, 0.3587, 0.5518], ["O", 0.9067, 0.8507, 0.7996], ["P", 0.5745, 0.5953, 0.8509], ["P", 0.098, 0.0464, 0.6494], ["O", 0.6757, 0.421, 0.7706], ["O", 0.5449, 0.0995, 0.9125], ["O", 0.3684, 0.389, 0.0038], ["O", 0.618, 0.8491, 0.6219], ["O", 0.9198, 0.2364, 0.5728], ["P", 0.5459, 0.9798, 0.7062], ["O", 0.6887, 0.5756, 0.8678], ["O", 0.3707, 0.1291, 0.8456], ["O", 0.1431, 0.1167, 0.3647], ["O", 0.6408, 0.5835, 0.3686], ["O", 0.7274, 0.3019, 0.3982], ["O", 0.8722, 0.9398, 0.9707], ["O", 0.785, 0.3856, 0.5455], ["O", 0.8733, 0.718, 0.8529], ["O", 0.3293, 0.6669, 0.4346], ["O", 0.2235, 0.0475, 0.9633], ["O", 0.5568, 0.9917, 0.3918], ["P", 0.4532, 0.1161, 0.5839], ["O", 0.5338, 0.2227, 0.382], ["O", 0.6577, 0.6539, 0.7617], ["O", 0.1984, 0.3962, 0.504], ["O", 0.7666, 0.3262, 0.8225], ["O", 0.3479, 0.3422, 0.549], ["O", 0.943, 0.4136, 0.9506], ["P", 0.8902, 0.3773, 0.5723], ["O", 0.1902, 0.9476, 0.6304], ["P", 0.207, 0.6791, 0.4253], ["O", 0.6895, 0.816, 0.8874], ["O", 0.8942, 0.8238, 0.9149], ["O", 0.9111, 0.4981, 0.8936], ["O", 0.1976, 0.8238, 0.7395], ["P", 0.0725, 0.9059, 0.4359], ["O", 0.8149, 0.7588, 0.393], ["O", 0.9326, 0.8663, 0.437], ["O", 0.4944, 0.2261, 0.9608], ["P", 0.255, 0.0751, 0.8578], ["P", 0.2294, 0.8376, 0.8347], ["Hf", 0.809, 0.67, 0.901], ["O", 0.4928, 0.311, 0.8727], ["O", 0.5364, 0.7286, 0.8489], ["O", 0.299, 0.8536, 0.5805], ["P", 0.0422, 0.2906, 0.4265], ["O", 0.2642, 0.0673, 0.69], ["O", 0.4046, 0.9157, 0.6351], ["O", 0.0314, 0.2357, 0.5105], ["O", 0.4528, 0.2499, 0.5966], ["Hf", 0.543, 0.1368, 0.862], ["O", 0.9725, 0.5602, 0.3933], ["O", 0.0991, 0.995, 0.4605], ["P", 0.9549, 0.8938, 0.9416], ["O", 0.4689, 0.5289, 0.8662], ["O", 0.8618, 0.1303, 0.8149], ["O", 0.4561, 0.007, 0.9641], ["O", 0.6577, 0.6691, 0.9895], ["O", 0.509, 0.9029, 0.4501], ["P", 0.6093, 0.729, 0.9567], ["O", 0.2833, 0.9383, 0.8591], ["O", 0.13, 0.6191, 0.9923], ["P", 0.541, 0.943, 0.6321]]}, "definitions": "The barrier for holes is the channel's valence edge less the insulator's, and that for electrons is the insulator's conduction edge less the channel's. By our own rule, the glass's valence edge passes over one filled level for every 20 anions, which in oxides usually puts it 0.2 to 0.7 eV under the highest, and with nitrogen can put it further. Its conduction edge passes over up to as many empty levels that are spread over fewer than ten atoms.", "notes_on_the_results": {"why_null": "Most of this design's stacks have no gap, so charge can cross their interfaces and pin the line-up. The mean barriers are left null, as are those of each stack with no gap."}, "run_times": ["r²SCAN and HSE06 on the channel's crystal in our DFT code (8 atoms): 44 s on 16 vCPUs (Intel Xeon).", "melt, quench and vibrations of the glass with PET-MAD, 6 runs (107 atoms): 2,508 to 2,619 s each on 4 vCPUs (AMD EPYC).", "r²SCAN relaxation of the glass in our DFT code, 6 runs (107 atoms): 429 to 899 s each on 16 vCPUs (AMD EPYC, Intel Xeon).", "levels of the glass in our DFT code, once with HSE06 and twice with dielectric-dependent PBE0, 6 runs (107 atoms): 278 to 500 s each on 16 vCPUs (AMD EPYC, Intel Xeon).", "melt and quench of the insulator on the channel with PET-MAD, 10 runs (242 atoms): 1,237 to 1,481 s each on 16 vCPUs (AMD EPYC).", "r²SCAN relaxation of the stack in our DFT code, 10 runs (242 atoms): 450 to 1,274 s each on 16 vCPUs (AMD EPYC, Intel Xeon)."]}